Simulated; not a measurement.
{"material": "amorphous Si₃N₄", "defect": "Sc in place of Si", "method": "These results are calculated by density functional theory, in the hybrid HSE06 unless a key names another functional. The film is modelled by 6 periodic cells, with no surface, which were chosen from 32 for a low energy, a wide gap and few dangling bonds. First learned NEP potentials quenched them from the melt at about 20 K/ps and a chosen density, with springs against gas molecules, and the learned PET-MAD-S 1.6 annealed those. r²SCAN then aged each by keeping whichever of over 100 local disturbances lowered it, and r²SCAN+rVV10 relaxed it to zero stress. Plain r²SCAN then relaxed its atoms once more. Each site is a random Si atom of a cell. The film only relaxes about the defect, and isn't melted or annealed with it, so an impurity that was there during growth may be bonded otherwise. Our plane-wave PAW DFT code relaxed each charge at fixed volume and spin, first in r²SCAN (500 eV) from distorted starts and from the neighbouring charges' structures, and then in HSE06 (450 eV) from the best of those, at Γ. Spin–orbit coupling and zero-point motion are left out. Charged cells have Kumagai and Oba's correction, and vertical levels that of Gake et al., both in our own code, with the film's dielectric constants from perturbation theory in r²SCAN, at Γ in one to three of its cells.", "known_error": "In our tests, mostly on vacancies, H and main-group guests in oxides and nitrides, a site's thermodynamic level in HSE06 moved by 0.05 eV in VASP at the same structures (root mean square), by 0.2 in a cell four times as large, and by 0.2 with 60% more starts, which moved a mean of six sites by 0.1. Most hardly moved, and a few by 1 eV or more. Those starts moved HSE06's vertical levels by 0.4 eV, and formation energies in both HSE06 and r²SCAN by 0.2, apart from two sites in Si₃N₄. Where we compared them, HSE06's gaps of such cells lay from about 1.5 eV under measured ones (SiO₂ and AlN) to about 1 over (Nb₂O₅), so whether a level near an edge is in a real film's gap isn't settled.", "check_against_measurements": "We found no measured level of an identified defect in an amorphous nitride. In HSE06, eleven vertical levels in amorphous oxides were 0.9 eV from measured absorption, photoemission and detrapping energies (root mean square), which misses our bar of 0.6, though an absorption also has the attraction that these leave out. The error in a change was 1.2 eV, against 2.1 for predicting none. HSE06's thermodynamic levels in two silicate glasses failed against redox potentials in melts: under 80% of pairs were in order, and changes were worse than predicting none. A melt compensates each charge and these cells don't, and the errors follow the defect's charge, by about 1 eV for each unit.", "definitions": "A level is the Fermi level at which two relaxed charges are equal in energy, whatever barrier lies between them. A vertical level keeps the atoms of its first charge, and has no attraction between electron and hole. Each method's edges are its own highest filled and lowest empty levels of the same cell with nothing added. They can be tail states, and they and the film's own traps can lie on the miscoordinated atoms that a fast quench leaves. U is the level at which a charge gains an electron less that at which it loses one. It is given only at sites where every carrier is on or beside the defect, and the spin on the Sc changes in both steps with no bond between anions made or broken, so its mean needn't be the difference of the mean levels. A carrier counts as spread if under about half of it lies in a sphere of 15 atoms' volume. So small a cell can't hold a shallow, hydrogen-like state. A state with no unpaired electron is spin-restricted. Each method has its own state of each charge, which is the lowest that it found, except that one with a spread carrier has to be 0.7 eV lower to count, and one with a carrier trapped elsewhere 0.5 eV. Charges that weren't tried can be lower, as the film itself can trap further carriers. A bond is any contact within 0.45 Å of the covalent radii's sum that no third atom bridges at over 80°. Formation energies have the Fermi level at the method's own valence edge, and exchange atoms with hcp Sc and Si. They leave out what the glass itself gained, where undoing the defect shows a gain. If the Sc held all the change, its formal valence would be the charge plus 4. An atom's spin or share is that in its Voronoi cell.", "charges_tried": ["0", "−1"], "site": "2 of 6", "place_angstrom": [0.58, 10.62, 2.52], "bonds_of_the_Si_that_was_there_in_r2scan": "N at 1.64, N at 1.74, N at 1.76, N at 1.88 Å", "the_host_cells_atoms_by_number_of_bonds_in_r2scan": {"N": {"2": 1, "3": 60, "4": 3}, "Si": {"4": 46, "5": 2}}, "structure_before_relaxing_made_from_the_r2scan_host": {"lattice_angstrom": [[10.619, -0.158, -0.106], [-0.158, 10.69, -0.141], [-0.106, -0.141, 10.479]], "positions_angstrom": {"N1": [0.55, 4.46, 7.62], "N2": [4.6, 6.64, 1.6], "N3": [0.06, 0.04, 9.48], "N4": [8.17, 7.61, 5.54], "N5": [5.01, 1.41, 7.91], "N6": [9.99, 6.92, 7.73], "N7": [3.79, 0.19, 2.84], "N8": [1.54, 6.43, 2.78], "N9": [5.34, 2.45, 2.53], "N10": [9.63, 4.79, 9.61], "N11": [8.57, 9.39, 0.23], "N12": [2.85, 2.61, 3.83], "N13": [8.96, 4.4, 1.33], "N14": [6.06, 8.9, 1.23], "N15": [9.39, 5.34, 3.94], "N16": [0.97, 1.73, 7.36], "N17": [8.9, 1.53, 7.37], "N18": [7.3, 2.91, 9.3], "N19": [1.65, 4.62, 5.12], "N20": [2.07, 8.1, 8.61], "N21": [0.48, 9.07, 1.73], "N22": [0.34, 3.34, 2.8], "N23": [2.88, 5.61, 7.9], "N24": [4.03, 3.67, 6.18], "N25": [1.42, 6.94, 6.08], "N26": [4.28, 9.87, 5.14], "N27": [3.47, 9.45, 0.34], "N28": [5.15, 1.53, 4.97], "N29": [1.36, 10.52, 4.1], "N30": [-0.05, 8.21, 4.43], "N31": [8.09, 2.64, 3.16], "N32": [10.11, 2.69, 4.92], "N33": [9.4, 1.93, 0.3], "N34": [3.03, 3.09, 8.62], "N35": [6.72, 2.96, 6.47], "N36": [8.3, 8.12, 2.8], "N37": [1.63, 1.11, 1.49], "N38": [6.93, 7.29, 7.66], "N39": [3.98, 5.3, 3.74], "N40": [2.85, 8.22, 4.15], "N41": [4.43, 7.19, 9.51], "N42": [4.89, 9.41, 8.45], "N43": [5.58, 4.73, 8.1], "N44": [5.77, 7.71, 4.06], "N45": [2.2, 6.57, 0.4], "N46": [4.1, 1.62, 0.25], "N47": [9.72, 0.06, 5.54], "N48": [6.36, 5.55, 5.37], "N49": [7.35, 0.08, 9.34], "N50": [6.81, -0.2, 6.52], "N51": [6.74, 5.3, 2.7], "N52": [0.83, 9.57, 6.78], "N53": [9.88, 0.44, 2.74], "N54": [7.0, 0.95, 1.13], "N55": [2.98, 3.95, 1.55], "N56": [4.83, 7.48, 6.45], "N57": [7.17, 5.92, -0.07], "N58": [9.87, 6.99, 0.83], "N59": [8.34, 4.55, 7.32], "N60": [5.41, 4.22, 0.36], "N61": [8.78, 9.35, 7.65], "N62": [2.68, 0.18, 8.81], "N63": [6.59, 10.54, 3.47], "N64": [0.72, 2.88, 10.04], "Si65": [0.19, 9.79, 5.16], "Si66": [4.62, 8.1, 0.63], "Si67": [3.36, 0.32, 1.18], "Si68": [1.91, 2.86, 2.38], "Si69": [5.16, 2.37, 6.41], "Si70": [6.01, 0.01, 8.06], "Si71": [3.22, 4.07, 4.69], "Si72": [8.54, 7.73, 7.23], "Si73": [5.89, 0.03, 5.09], "Si74": [6.84, 1.52, 2.72], "Si75": [4.31, 8.19, 5.04], "Si76": [7.69, 1.59, 10.31], "Si77": [8.51, -0.06, 6.72], "Si78": [5.98, 5.63, 1.19], "Si79": [5.6, 5.83, 3.87], "Si80": [3.21, 9.35, 9.07], "Si81": [0.13, 4.29, 4.31], "Si82": [1.45, 7.29, 4.33], "Si83": [6.7, 8.83, 2.92], "Si84": [3.69, 1.57, 9.02], "Si85": [9.71, 1.98, 3.33], "Si86": [8.93, 9.93, 9.21], "Si87": [9.95, 3.58, 0.15], "Si88": [8.23, 4.39, 2.87], "Si89": [1.65, 5.39, 6.66], "Si90": [4.47, 3.08, 1.15], "Si91": [3.94, 4.32, 7.79], "Si92": [1.3, 3.11, 8.44], "Si93": [10.22, 1.64, 6.21], "Si94": [6.99, 10.07, 0.37], "Si95": [4.25, 1.71, 3.57], "Si96": [9.39, 8.5, 1.46], "Si97": [3.05, 5.73, 2.02], "Si98": [9.09, 7.19, 4.14], "Si99": [6.51, 7.19, 5.89], "Si100": [0.37, 1.46, 0.15], "Si101": [1.14, 0.17, 8.07], "Si102": [8.85, 5.76, 0.32], "Si103": [7.93, 2.86, 7.65], "Si104": [2.77, 6.66, 9.3], "Si105": [0.94, 7.31, 1.36], "Si106": [5.31, 7.75, 8.09], "Si107": [6.71, 4.64, 6.7], "Si108": [2.96, 9.94, 4.0], "Si109": [6.38, 4.36, 9.57], "Si110": [0.9, 7.96, 7.35], "Si111": [9.78, 5.19, 8.0], "Sc112": [0.58, 10.62, 2.52]}}, "gap_in_hse06_ev": 4.48, "gap_in_r2scan_ev": 3.59, "levels": [{"charges": "0/−1", "above_valence_edge_in_hse06_ev": 1.46, "below_conduction_edge_in_hse06_ev": 3.02, "above_valence_edge_in_r2scan_ev": 0.88, "notes_on_hse06": ["Here the spin changes on the atoms beside the Sc, and hardly on the Sc itself."]}], "vertical_levels": [{"from_charge": "0", "to_charge": "−1", "above_valence_edge_in_hse06_ev": 2.34, "below_conduction_edge_in_hse06_ev": 2.14}, {"from_charge": "−1", "to_charge": "0", "above_valence_edge_in_hse06_ev": 0.63, "below_conduction_edge_in_hse06_ev": 3.85}], "states_in_hse06": [{"charge": "0", "unpaired_electrons": 1, "carriers": "on or beside the defect", "lowest_of_the_charges_tried_at_fermi_levels": "below 1.46 eV", "formation_energy_in_r2scan_ev": 0.81, "bonds_of_the_added_Sc": "N at 1.98, N at 2.02, N at 2.04, N at 2.13, N at 2.71 Å", "atoms_with_most_spin": [{"atom": "N53", "spin": 0.79, "from_the_added_atom_angstrom": 2.0, "bonds": "Si at 1.68, Sc at 2.02 Å"}], "unpaired_electrons_tried_in_either_method": [1], "starts": {"HSE06": 3, "r²SCAN": 8}, "largest_force_ev_per_angstrom": 0.015, "relaxed_positions_of_atoms_that_moved_over_0.15_angstrom": {"N7": [3.61, 0.18, 2.87], "N21": [0.53, 8.89, 1.63], "N29": [1.49, 10.58, 4.53], "N37": [1.68, 1.3, 1.36], "N52": [0.72, 9.53, 6.94], "N53": [9.7, 0.51, 2.91], "Si65": [0.24, 9.78, 5.31], "Si85": [9.65, 2.11, 3.4], "Si108": [2.97, 9.94, 4.16], "Sc112": [0.77, 10.58, 2.62]}}, {"charge": "−1", "unpaired_electrons": 0, "lowest_of_the_charges_tried_at_fermi_levels": "above 1.46 eV", "formation_energy_in_r2scan_ev": 1.68, "correction_included_in_hse06_ev": 0.13, "bonds_of_the_added_Sc": "N at 1.89, N at 2.01, N at 2.08, N at 2.15, N at 2.77 Å", "unpaired_electrons_tried_in_either_method": [0], "starts": {"HSE06": 1, "r²SCAN": 6}, "largest_force_ev_per_angstrom": 0.03, "relaxed_positions_of_atoms_that_moved_over_0.15_angstrom": {"N21": [0.54, 8.89, 1.62], "N29": [1.5, 10.59, 4.55], "N37": [1.72, 1.31, 1.34], "N52": [0.73, 9.53, 6.94], "Si65": [0.24, 9.8, 5.31], "Si108": [2.97, 9.95, 4.16], "Sc112": [0.73, 10.62, 2.62]}}]}